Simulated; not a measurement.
{"formula": "La2Ag3Ga", "space_group": "Imm2", "property": "Bader charges", "method": {"name": "r²SCAN, with Bader's analysis of the density", "program": "our DFT code", "known_error": "In our tests on over 100 crystals, our DFT code's and VASP's mean charges of an element differed by 0.01 e in the median, and by about 0.3 e at most, in perchlorates, where our DFT code's match a calculation with all the electrons."}, "notes": ["Sites are numbered by element in the order of the structure's list, and are given only where an element's atoms differ by 0.05 e or more.", "A Bader charge is not an oxidation state: in a salt it's usually smaller, and in an alloy it also counts how the atoms share the space.", "Our own script averages the atoms' charges, and gives any maximum of the density on a bond between two like atoms of a non-metal or metalloid to those atoms.", "Electrons between the atoms, as in an electride, count as an atom's unless the density has a maximum there."], "values": {"mean_charges_e": {"La": 1.49, "Ag": -0.8, "Ga": -0.59}, "charges_of_unlike_sites_e": {"Ag1": -0.75, "Ag2": -0.87, "Ag3": -0.78}, "mean_basin_volumes_Å3": {"La": 24.7, "Ag": 26.5, "Ga": 23.2}}, "structure": {"cell": {"a": 4.01, "b": 4.467, "c": 16.984}, "sites": [["La", "2a", 0, 0, 0], ["La", "2b", 0, 0.5, 0.2402], ["Ag", "2a", 0, 0, 0.4211], ["Ag", "2a", 0, 0, 0.5829], ["Ag", "2b", 0, 0.5, 0.815], ["Ga", "2b", 0, 0.5, 0.6578]], "relaxed_in": "r²SCAN", "starting_structure": "a calculated one from the Alexandria database"}, "ground_state": {"method": "r²SCAN", "program": "our DFT code", "energy_above_hull_meV_per_atom": 83, "magnetic_order": "none"}, "notes_on_the_results": {"notes": ["The remaining notes are on the crystal's structure and ground state.", "Another structure of this formula, one from Alexandria in space group Pmm2, lies 59 meV per atom below the crystal."]}, "run_times": {"this_property": ["Our DFT code, r²SCAN single point with Bader charges (6 atoms, 576 k-points): 31 s on 4 vCPUs (Intel Xeon)."]}}